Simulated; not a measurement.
{"formula": "KLi2CrH6", "space_group": "Pnnm", "property": "band gap", "method": {"name": "HSE06, without phonons or spin–orbit coupling", "program": "dft", "known_error": "In our tests on 44 magnetic insulators of 3d metals, HSE06 missed the measured gap, mostly an edge of absorption, by 0.7 eV on average, and was usually too wide."}, "notes": ["Whether the gap is direct is judged in the zone of the magnetic cell, which is twice as large as the crystal's primitive cell and folds its bands.", "HSE06 can open a false gap in a magnetic chalcogenide, pnictide or intermetallic compound of V, Cr, Fe, Co or Ni that is really a metal, or make a real gap far too wide: in one of our tests three times the measured one.", "Excitations within a partly filled d shell can absorb light far below this gap.", "The remaining notes are on the crystal's structure and ground state.", "r²SCAN can choose the wrong magnetic order, or give one to a crystal that really has none."], "structure": {"cell": {"a": 5.356, "b": 7.445, "c": 5.319}, "sites": [["K", "2a", 0, 0, 0], ["Li", "4g", 0.4379, 0.2875, 0], ["Cr", "2c", 0, 0.5, 0], ["H", "4g", 0.3089, 0.5469, 0], ["H", "8h", 0.0768, 0.3394, 0.2217]], "relaxed_in": "r²SCAN", "starting_structure": "a calculated one from the Alexandria database"}, "values": {"band_gap_eV": 3.94, "gap_type": "direct", "least_direct_gap_eV": 3.94}, "ground_state": {"method": "r²SCAN", "program": "dft", "energy_above_hull_meV_per_atom": 50, "band_gap_eV": 3.07, "magnetic_order": "antiferromagnetic"}, "run_times": {"this_property": ["HSE06 single point with band energies (40 atoms, 16 k-points, bands at 1 k-point, spin-polarised): 46 s on 16 vCPUs (Intel Xeon)."]}}